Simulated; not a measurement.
{"material": "amorphous Zr₀.₇Er₀.₃O₁.₈₅ on Si", "family": "amorphous insulators on silicon, germanium and other cubic channels", "design": {"channel": "Si", "host": "Zr", "guest": "Er", "share": 0.3, "nitrogen": 0}, "what": "one periodic stack of amorphous Zr₀.₇Er₀.₃O₁.₈₅ and Si(001), with two interfaces", "formula": "Er12Zr28O90Si88", "method": "A stack is periodic, with two abrupt interfaces on Si(001), and has no native oxide, interlayer, hydrogen or fixed charge. The insulator has just enough extra anions to take the electrons of the faces' cut bonds. The insulator was melted and quenched between the faces by the learned potential PET-MAD, with every mass set to 25 u, under restraints that keep the channel whole, its back bonds free of anions, the anions apart and the film unpolarised. Then r²SCAN relaxed it for up to about eight steps at one k-point, with the channel's inner planes held, and lined up the two sides by the potentials at their atoms. The insulator's edges are medians over 6 cells of the glass alone, which PET-MAD quenched and r²SCAN relaxed. They are from PBE0 with 1/ε∞ of exact exchange, in one snapshot of PET-MAD's zero-point and 300 K vibrations. The channel's edges are HSE06's at r²SCAN's lattice, with the valence edge raised as spin–orbit coupling raises r²SCAN's. The code is our DFT code, but for the channel's lattice and spin–orbit shift and the glass's ε∞, which are VASP's.", "check_against_measurements": {"summary": "This method failed its check, against internal photoemission from one group on 12 channels and photoemission from seven groups on silicon. Between channels, a change in the insulator's conduction edge over the channel's valence edge was 0.68 eV off (root mean square), where 0.5 was allowed and predicting no change gives 0.70. A change of insulator was 0.69 eV off for electrons, against 0.64, and 0.87 for holes, against 0.92. Without silica, both were about twice as far off as predicting no change. Against internal photoemission, the conduction edges of insulators other than silica lay 0.5 eV too low on silicon, on average, and 0.5 eV too high on germanium. Barriers for holes were 0.7 eV too high on average, and Al₂O₃'s and HfO₂'s on silicon 0.9 to 2.3 eV too high. Nine of the alloy channels weren't compared, SiGe among them. The channel's gap, which the barrier for electrons subtracts, is unchecked, as are the density, the permittivity and the bonds.", "properties": {}}, "known_limit": "Where our DFT code holds a lanthanide's 4f shell in the core, it uses pslibrary's PAW files with an added f projector. That projector was set by agreement with VASP, so a repeat in VASP isn't wholly independent.", "caveats": ["The potential feels no long-range field, and it sets where the ions near the interface end up, and so the interface's dipole. Melting eight pairs again in r²SCAN moved their mean barriers by up to 0.7 eV, and the standard errors leave that out.", "A stack has a gap if r²SCAN gives it over 0.3 eV at its one k-point. The others are averaged in, and the mean is unsound if they are the majority.", "The learned potential treated Er as Y. DFT has Er with its 4f shell in the core, so the edges leave out any 4f levels.", "By our own rule, a cell is partly crystallised if its cations' strongest Bragg peak is over half a perfect crystal's. Glassy ones have 0.15 to 0.4 of it, and some lie between.", "The hybrid's gaps of these glasses can miss those of real films by about 2 eV either way. Silica's is 9.9 eV against a measured 8.9 (Afanas'ev and Stesmans, 2000)."], "why_null": "On silicon, melts by this potential put the conduction edges of Al₂O₃, AlN and ZrO₂ 0.9 to 1.7 eV below those from internal photoemission, so such melts' barriers are left null where the cations are mostly Al or mostly Zr.", "against_photoemission": "This very pair wasn't compared. In the check's ZrO₂ on Si, the insulator's conduction edge over the channel's valence edge is 0.57 eV below the median of 3 series of measurements (whose values span 1.0 eV), and the barrier for holes is 0.30 eV above the median of 3 series of measurements (whose values span 0.6 eV). This design may miss by another amount.", "this_stack": {"electron_barrier_ev": null, "hole_barrier_ev": null, "r2scan_gap_at_one_k_point_ev": 1.266}, "mean_of_all_stacks": {"electron_barrier_ev": null, "hole_barrier_ev": null, "percent_with_a_gap": 90.0}, "partly_crystallised": false, "strongest_bragg_peak_of_the_cations": 0.29, "mean_atom_of_the_channel_faces": {"bonds_to_insulator_anions": 2.0, "bonds_to_insulator_cations": 0.0, "bonds_along_the_face": 0.0, "share_with_under_four_bonds": 0.0}, "largest_force_left_ev_angstrom": 0.078, "quench_ps": 13.8, "structure_from_learned_potential": {"lattice_angstrom": [[10.88, 0.0, 0.0], [0.0, 10.88, 0.0], [0.0, 0.0, 30.636]], "sites_fractional": [["Si", 0.0361, 0.0187, 0.4449], ["Si", 0.2449, 0.224, 0.4435], ["Si", 0.0084, 0.469, 0.443], ["Si", 0.2853, 0.7692, 0.4413], ["Si", 0.4994, 0.9707, 0.4415], ["Si", 0.7861, 0.2769, 0.448], ["Si", 0.513, 0.5323, 0.4498], ["Si", 0.7294, 0.7268, 0.4419], ["Si", 0.1371, 0.3625, 0.3966], ["Si", 0.3868, 0.1179, 0.4005], ["Si", 0.1334, 0.873, 0.4005], ["Si", 0.3836, 0.6249, 0.3976], ["Si", 0.6263, 0.3792, 0.4072], ["Si", 0.8791, 0.1228, 0.4011], ["Si", 0.6266, 0.8617, 0.3945], ["Si", 0.8849, 0.6182, 0.4038], ["Si", 0.001, 0.2472, 0.3543], ["Si", 0.2541, 0.0012, 0.3553], ["Si", 0.0004, 0.749, 0.3574], ["Si", 0.2525, 0.5004, 0.3551], ["Si", 0.5059, 0.2534, 0.3582], ["Si", 0.7515, 0.0, 0.3556], ["Si", 0.4978, 0.7477, 0.3514], ["Si", 0.7514, 0.4995, 0.3581], ["Si", 0.125, 0.125, 0.3107], ["Si", 0.375, 0.375, 0.3107], ["Si", 0.125, 0.625, 0.3107], ["Si", 0.375, 0.875, 0.3107], ["Si", 0.625, 0.125, 0.3107], ["Si", 0.875, 0.375, 0.3107], ["Si", 0.625, 0.625, 0.3107], ["Si", 0.875, 0.875, 0.3107], ["Si", 0.0, 0.0, 0.2663], ["Si", 0.25, 0.25, 0.2663], ["Si", 0.0, 0.5, 0.2663], ["Si", 0.25, 0.75, 0.2663], ["Si", 0.5, 0.0, 0.2663], ["Si", 0.75, 0.25, 0.2663], ["Si", 0.5, 0.5, 0.2663], ["Si", 0.75, 0.75, 0.2663], ["Si", 0.125, 0.375, 0.222], ["Si", 0.375, 0.125, 0.222], ["Si", 0.125, 0.875, 0.222], ["Si", 0.375, 0.625, 0.222], ["Si", 0.625, 0.375, 0.222], ["Si", 0.875, 0.125, 0.222], ["Si", 0.625, 0.875, 0.222], ["Si", 0.875, 0.625, 0.222], ["Si", 0.0, 0.25, 0.1776], ["Si", 0.25, 0.0, 0.1776], ["Si", 0.0, 0.75, 0.1776], ["Si", 0.25, 0.5, 0.1776], ["Si", 0.5, 0.25, 0.1776], ["Si", 0.75, 0.0, 0.1776], ["Si", 0.5, 0.75, 0.1776], ["Si", 0.75, 0.5, 0.1776], ["Si", 0.125, 0.125, 0.1332], ["Si", 0.375, 0.375, 0.1332], ["Si", 0.125, 0.625, 0.1332], ["Si", 0.375, 0.875, 0.1332], ["Si", 0.625, 0.125, 0.1332], ["Si", 0.875, 0.375, 0.1332], ["Si", 0.625, 0.625, 0.1332], ["Si", 0.875, 0.875, 0.1332], ["Si", 0.9963, 0.003, 0.0866], ["Si", 0.2465, 0.2515, 0.0857], ["Si", 0.9956, 0.5039, 0.0878], ["Si", 0.2442, 0.7529, 0.0889], ["Si", 0.491, 0.0077, 0.0897], ["Si", 0.744, 0.255, 0.0882], ["Si", 0.4952, 0.5023, 0.0867], ["Si", 0.7454, 0.755, 0.0873], ["Si", 0.1156, 0.3761, 0.0417], ["Si", 0.3708, 0.1239, 0.0398], ["Si", 0.1208, 0.8742, 0.0421], ["Si", 0.3607, 0.6248, 0.0436], ["Si", 0.6165, 0.3752, 0.0409], ["Si", 0.8638, 0.1277, 0.043], ["Si", 0.6083, 0.8807, 0.0462], ["Si", 0.8729, 0.6333, 0.042], ["Si", 0.9676, 0.2707, 0.9975], ["Si", 0.265, 0.9729, 0.996], ["Si", 0.0155, 0.7362, 0.9943], ["Si", 0.2162, 0.5217, 0.9966], ["Si", 0.5083, 0.2334, 0.9935], ["Si", 0.7106, 0.0224, 0.0021], ["Si", 0.4704, 0.768, 0.0023], ["Si", 0.7645, 0.4874, 0.0007], ["O", 0.2866, 0.3913, 0.5681], ["O", 0.9523, 0.0879, 0.6965], ["O", 0.3649, 0.0254, 0.5401], ["O", 0.1203, 0.632, 0.9815], ["Er", 0.2874, 0.8538, 0.8992], ["O", 0.0954, 0.6037, 0.56], ["O", 0.439, 0.1091, 0.7694], ["O", 0.4359, 0.2394, 0.8613], ["O", 0.0779, 0.2762, 0.661], ["O", 0.9983, 0.3545, 0.7308], ["O", 0.7189, 0.2548, 0.8973], ["Zr", 0.9416, 0.5246, 0.5872], ["Zr", 0.0595, 0.5586, 0.8371], ["O", 0.9595, 0.5483, 0.774], ["Zr", 0.4936, 0.8294, 0.6549], ["O", 0.6182, 0.9562, 0.6282], ["Er", 0.9656, 0.8815, 0.5688], ["Zr", 0.9476, 0.1803, 0.6331], ["O", 0.172, 0.8518, 0.5704], ["Er", 0.8594, 0.4156, 0.9052], ["O", 0.1139, 0.5382, 0.6364], ["Zr", 0.31, 0.1482, 0.8231], ["O", 0.1656, 0.8377, 0.6536], ["O", 0.8447, 0.6997, 0.5883], ["Er", 0.8313, 0.0247, 0.759], ["O", 0.6168, 0.1299, 0.9789], ["O", 0.7339, 0.762, 0.8776], ["O", 0.6339, 0.7016, 0.6417], ["O", 0.7797, 0.8231, 0.4779], ["O", 0.4509, 0.7392, 0.8778], ["O", 0.7823, 0.9897, 0.5496], ["O", 0.0028, 0.9, 0.7617], ["O", 0.1354, 0.1254, 0.4556], ["O", 0.7088, 0.4793, 0.861], ["O", 0.251, 0.7157, 0.4896], ["O", 0.6686, 0.0902, 0.7217], ["O", 0.2115, 0.4898, 0.7066], ["Zr", 0.1444, 0.8731, 0.807], ["Zr", 0.8172, 0.7271, 0.6606], ["O", 0.2229, 0.4763, 0.8612], ["O", 0.9978, 0.7055, 0.7049], ["Zr", 0.5971, 0.2494, 0.7528], ["O", 0.9269, 0.8691, 0.6371], ["O", 0.9611, 0.393, 0.8419], ["Er", 0.2465, 0.3606, 0.644], ["O", 0.3669, 0.8646, 0.9778], ["O", 0.5425, 0.6982, 0.9653], ["O", 0.9911, 0.2292, 0.9471], ["O", 0.4253, 0.5086, 0.4914], ["Zr", 0.3205, 0.3513, 0.9023], ["Zr", 0.3415, 0.9911, 0.7309], ["O", 0.7934, 0.4958, 0.5465], ["O", 0.2191, 0.2833, 0.787], ["O", 0.8719, 0.3851, 0.9858], ["O", 0.9237, 0.3302, 0.5918], ["O", 0.254, 0.8238, 0.7537], ["Zr", 0.9155, 0.7985, 0.8852], ["Zr", 0.8808, 0.3491, 0.7826], ["Er", 0.5907, 0.8379, 0.8303], ["Zr", 0.365, 0.6031, 0.8395], ["Er", 0.6095, 0.6206, 0.9073], ["Zr", 0.3785, 0.6745, 0.7358], ["O", 0.472, 0.8418, 0.7204], ["O", 0.9705, 0.7969, 0.9487], ["O", 0.4893, 0.3618, 0.7889], ["Er", 0.0641, 0.0868, 0.9049], ["O", 0.9758, 0.9769, 0.4916], ["O", 0.8306, 0.8642, 0.7096], ["O", 0.7553, 0.6384, 0.7194], ["Er", 0.6411, 0.4853, 0.6832], ["O", 0.9862, 0.7436, 0.8222], ["O", 0.3889, 0.875, 0.4608], ["O", 0.2064, 0.208, 0.8785], ["O", 0.7563, 0.8547, 0.7913], ["O", 0.2864, 0.1774, 0.609], ["Er", 0.7202, 0.318, 0.5713], ["Zr", 0.7858, 0.0103, 0.4881], ["Zr", 0.3626, 0.2165, 0.5505], ["O", 0.0921, 0.9057, 0.8732], ["O", 0.0514, 0.0543, 0.6017], ["Zr", 0.8699, 0.7313, 0.7614], ["O", 0.1932, 0.0518, 0.7743], ["Zr", 0.2466, 0.5283, 0.5245], ["O", 0.546, 0.2819, 0.6877], ["O", 0.735, 0.3716, 0.7365], ["O", 0.9617, 0.6006, 0.8894], ["O", 0.3051, 0.2681, 0.4889], ["Zr", 0.0273, 0.9036, 0.6925], ["O", 0.954, 0.178, 0.7791], ["O", 0.2081, 0.0058, 0.9479], ["O", 0.5965, 0.0069, 0.8657], ["O", 0.8786, 0.538, 0.6528], ["O", 0.8966, 0.3747, 0.4569], ["O", 0.2164, 0.718, 0.8459], ["O", 0.6276, 0.6286, 0.4631], ["O", 0.7574, 0.2081, 0.4944], ["Zr", 0.1051, 0.1924, 0.7307], ["O", 0.7125, 0.2414, 0.8062], ["Zr", 0.7189, 0.0676, 0.9044], ["O", 0.3764, 0.8752, 0.6056], ["Zr", 0.3466, 0.8281, 0.5371], ["O", 0.4199, 0.0237, 0.6699], ["O", 0.2812, 0.5607, 0.7804], ["Zr", 0.6047, 0.1191, 0.6627], ["O", 0.4425, 0.2829, 0.9501], ["O", 0.4779, 0.6904, 0.7931], ["O", 0.2809, 0.2598, 0.7067], ["O", 0.8778, 0.0039, 0.881], ["O", 0.7339, 0.5262, 0.9508], ["Er", 0.5733, 0.9915, 0.5603], ["Zr", 0.3281, 0.3937, 0.7501], ["O", 0.4626, 0.5161, 0.7166], ["Zr", 0.2369, 0.9999, 0.6221], ["O", 0.5899, 0.0128, 0.4817], ["Zr", 0.2155, 0.6909, 0.6171], ["O", 0.1061, 0.4944, 0.4815], ["O", 0.2601, 0.4561, 0.9524], ["O", 0.7588, 0.9615, 0.9574], ["O", 0.5304, 0.7991, 0.5436], ["O", 0.1823, 0.0359, 0.6903], ["O", 0.3606, 0.6891, 0.6631], ["O", 0.7527, 0.1845, 0.6293], ["O", 0.625, 0.4592, 0.6094], ["O", 0.5401, 0.201, 0.5658], ["Er", 0.6527, 0.629, 0.5703], ["O", 0.334, 0.6524, 0.5672], ["Zr", 0.5995, 0.3355, 0.8523], ["Zr", 0.0302, 0.5188, 0.7005], ["O", 0.4657, 0.4758, 0.8785], ["O", 0.3064, 0.9644, 0.841]]}, "structure_after_r2scan": {"lattice_angstrom": [[10.88, 0.0, 0.0], [0.0, 10.88, 0.0], [0.0, 0.0, 30.636]], "sites_fractional": [["Si", 0.0393, 0.0197, 0.4462], ["Si", 0.247, 0.2235, 0.4453], ["Si", 0.0092, 0.4685, 0.4443], ["Si", 0.2884, 0.7726, 0.4423], ["Si", 0.5024, 0.9724, 0.4422], ["Si", 0.7882, 0.2775, 0.4497], ["Si", 0.516, 0.5339, 0.4502], ["Si", 0.7301, 0.7279, 0.4432], ["Si", 0.139, 0.3633, 0.3982], ["Si", 0.3887, 0.1196, 0.4015], ["Si", 0.135, 0.8746, 0.4013], ["Si", 0.3849, 0.6261, 0.3984], ["Si", 0.6297, 0.3798, 0.4083], ["Si", 0.8811, 0.1236, 0.4022], ["Si", 0.6276, 0.8609, 0.3951], ["Si", 0.8864, 0.6192, 0.4054], ["Si", 0.0032, 0.2487, 0.3548], ["Si", 0.2557, 0.0024, 0.3557], ["Si", 0.0011, 0.7495, 0.3578], ["Si", 0.2529, 0.5007, 0.3554], ["Si", 0.5073, 0.2547, 0.3583], ["Si", 0.7522, 0.0002, 0.356], ["Si", 0.4984, 0.7482, 0.3515], ["Si", 0.753, 0.5011, 0.3585], ["Si", 0.125, 0.125, 0.3107], ["Si", 0.375, 0.375, 0.3107], ["Si", 0.125, 0.625, 0.3107], ["Si", 0.375, 0.875, 0.3107], ["Si", 0.625, 0.125, 0.3107], ["Si", 0.875, 0.375, 0.3107], ["Si", 0.625, 0.625, 0.3107], ["Si", 0.875, 0.875, 0.3107], ["Si", 0.0, 0.0, 0.2663], ["Si", 0.25, 0.25, 0.2663], ["Si", 0.0, 0.5, 0.2663], ["Si", 0.25, 0.75, 0.2663], ["Si", 0.5, 0.0, 0.2663], ["Si", 0.75, 0.25, 0.2663], ["Si", 0.5, 0.5, 0.2663], ["Si", 0.75, 0.75, 0.2663], ["Si", 0.125, 0.375, 0.222], ["Si", 0.375, 0.125, 0.222], ["Si", 0.125, 0.875, 0.222], ["Si", 0.375, 0.625, 0.222], ["Si", 0.625, 0.375, 0.222], ["Si", 0.875, 0.125, 0.222], ["Si", 0.625, 0.875, 0.222], ["Si", 0.875, 0.625, 0.222], ["Si", 0.0, 0.25, 0.1776], ["Si", 0.25, 0.0, 0.1776], ["Si", 0.0, 0.75, 0.1776], ["Si", 0.25, 0.5, 0.1776], ["Si", 0.5, 0.25, 0.1776], ["Si", 0.75, 0.0, 0.1776], ["Si", 0.5, 0.75, 0.1776], ["Si", 0.75, 0.5, 0.1776], ["Si", 0.125, 0.125, 0.1332], ["Si", 0.375, 0.375, 0.1332], ["Si", 0.125, 0.625, 0.1332], ["Si", 0.375, 0.875, 0.1332], ["Si", 0.625, 0.125, 0.1332], ["Si", 0.875, 0.375, 0.1332], ["Si", 0.625, 0.625, 0.1332], ["Si", 0.875, 0.875, 0.1332], ["Si", 0.9967, 0.0028, 0.0869], ["Si", 0.2471, 0.2504, 0.0863], ["Si", 0.9959, 0.5031, 0.0882], ["Si", 0.2448, 0.7523, 0.089], ["Si", 0.4926, 0.0061, 0.0896], ["Si", 0.7442, 0.2549, 0.0883], ["Si", 0.4963, 0.502, 0.0871], ["Si", 0.7463, 0.7541, 0.0875], ["Si", 0.1156, 0.3741, 0.0426], ["Si", 0.371, 0.1234, 0.0402], ["Si", 0.121, 0.8748, 0.0422], ["Si", 0.3615, 0.6227, 0.0442], ["Si", 0.6176, 0.3762, 0.0408], ["Si", 0.8635, 0.1263, 0.0433], ["Si", 0.6105, 0.8787, 0.0459], ["Si", 0.8729, 0.6318, 0.0421], ["Si", 0.9681, 0.269, 0.9988], ["Si", 0.2681, 0.9707, 0.9965], ["Si", 0.0164, 0.7351, 0.9956], ["Si", 0.216, 0.5199, 0.9984], ["Si", 0.5082, 0.2348, 0.9947], ["Si", 0.7101, 0.0231, 0.0021], ["Si", 0.4717, 0.7649, 0.0031], ["Si", 0.7673, 0.4857, 0.0002], ["O", 0.2921, 0.3984, 0.5698], ["O", 0.9555, 0.0923, 0.695], ["O", 0.3722, 0.0306, 0.5443], ["O", 0.1205, 0.6303, 0.9836], ["Er", 0.2934, 0.8596, 0.8979], ["O", 0.0998, 0.6096, 0.5603], ["O", 0.4427, 0.1128, 0.7684], ["O", 0.4416, 0.2455, 0.8621], ["O", 0.0726, 0.29, 0.6618], ["O", 0.0182, 0.3665, 0.735], ["O", 0.7235, 0.2602, 0.8961], ["Zr", 0.9454, 0.5313, 0.5856], ["Zr", 0.062, 0.5629, 0.8372], ["O", 0.9556, 0.555, 0.7754], ["Zr", 0.4986, 0.8356, 0.6535], ["O", 0.6198, 0.9655, 0.6266], ["Er", 0.9697, 0.8871, 0.5678], ["Zr", 0.9494, 0.187, 0.632], ["O", 0.1737, 0.8582, 0.5708], ["Er", 0.8569, 0.422, 0.904], ["O", 0.1207, 0.5427, 0.6361], ["Zr", 0.3169, 0.1559, 0.8227], ["O", 0.177, 0.8435, 0.6554], ["O", 0.8468, 0.7056, 0.5871], ["Er", 0.8321, 0.0276, 0.7541], ["O", 0.6168, 0.1321, 0.9805], ["O", 0.738, 0.7646, 0.8776], ["O", 0.6395, 0.7081, 0.6411], ["O", 0.7784, 0.825, 0.4796], ["O", 0.458, 0.7461, 0.8783], ["O", 0.788, 0.9941, 0.5497], ["O", 0.0049, 0.9081, 0.7613], ["O", 0.1374, 0.1261, 0.4588], ["O", 0.71, 0.4861, 0.8621], ["O", 0.2542, 0.7189, 0.4907], ["O", 0.6709, 0.0994, 0.7177], ["O", 0.221, 0.5005, 0.7054], ["Zr", 0.148, 0.8819, 0.8071], ["Zr", 0.8229, 0.7313, 0.6596], ["O", 0.227, 0.4847, 0.8617], ["O", 0.007, 0.7099, 0.7066], ["Zr", 0.6047, 0.2562, 0.7506], ["O", 0.9407, 0.8654, 0.6361], ["O", 0.9621, 0.398, 0.842], ["Er", 0.2426, 0.3665, 0.6432], ["O", 0.3691, 0.8623, 0.9789], ["O", 0.5434, 0.6939, 0.9661], ["O", 0.9997, 0.219, 0.9502], ["O", 0.4281, 0.509, 0.4921], ["Zr", 0.3243, 0.358, 0.9028], ["Zr", 0.3448, 0.9975, 0.7297], ["O", 0.7951, 0.5019, 0.546], ["O", 0.2296, 0.2907, 0.7874], ["O", 0.8736, 0.3827, 0.9842], ["O", 0.9257, 0.3376, 0.5908], ["O", 0.2579, 0.8308, 0.7548], ["Zr", 0.9216, 0.8029, 0.8859], ["Zr", 0.8851, 0.3556, 0.7819], ["Er", 0.6014, 0.84, 0.831], ["Zr", 0.3696, 0.6114, 0.8393], ["Er", 0.6122, 0.626, 0.9075], ["Zr", 0.3829, 0.6811, 0.7353], ["O", 0.4738, 0.8487, 0.7188], ["O", 0.9695, 0.7953, 0.95], ["O", 0.4943, 0.363, 0.7882], ["Er", 0.075, 0.09, 0.9057], ["O", 0.9801, 0.9746, 0.4929], ["O", 0.8368, 0.8694, 0.7078], ["O", 0.761, 0.6446, 0.7183], ["Er", 0.6454, 0.4941, 0.6831], ["O", 0.9923, 0.7499, 0.8222], ["O", 0.3912, 0.8785, 0.4627], ["O", 0.2118, 0.2129, 0.8789], ["O", 0.7606, 0.8623, 0.7898], ["O", 0.2822, 0.1853, 0.6094], ["Er", 0.7255, 0.326, 0.5712], ["Zr", 0.7909, 0.0125, 0.4875], ["Zr", 0.3675, 0.2233, 0.5528], ["O", 0.0976, 0.9076, 0.8746], ["O", 0.0519, 0.0579, 0.6019], ["Zr", 0.8758, 0.737, 0.7609], ["O", 0.1966, 0.0597, 0.7747], ["Zr", 0.2507, 0.5325, 0.5241], ["O", 0.5487, 0.2951, 0.6871], ["O", 0.7427, 0.3795, 0.7343], ["O", 0.9645, 0.6044, 0.8892], ["O", 0.3069, 0.2677, 0.4912], ["Zr", 0.0339, 0.9075, 0.6921], ["O", 0.9521, 0.1817, 0.7762], ["O", 0.2135, 0.005, 0.9481], ["O", 0.6059, 0.0103, 0.8642], ["O", 0.8873, 0.5459, 0.652], ["O", 0.8993, 0.3741, 0.4602], ["O", 0.2233, 0.7263, 0.8467], ["O", 0.6281, 0.6313, 0.4655], ["O", 0.7568, 0.2115, 0.4968], ["Zr", 0.1072, 0.1976, 0.7303], ["O", 0.7165, 0.2516, 0.8048], ["Zr", 0.7267, 0.0726, 0.9036], ["O", 0.3732, 0.8721, 0.6068], ["Zr", 0.3522, 0.8326, 0.5377], ["O", 0.4215, 0.0312, 0.6683], ["O", 0.2877, 0.5656, 0.7802], ["Zr", 0.6017, 0.1328, 0.6585], ["O", 0.4431, 0.2854, 0.9513], ["O", 0.4818, 0.7014, 0.7935], ["O", 0.2799, 0.2689, 0.7055], ["O", 0.8871, 0.0083, 0.8826], ["O", 0.7361, 0.5286, 0.9505], ["Er", 0.5821, 0.9991, 0.5587], ["Zr", 0.3339, 0.4004, 0.7487], ["O", 0.4744, 0.5251, 0.7191], ["Zr", 0.2392, 0.0041, 0.6209], ["O", 0.5921, 0.0161, 0.4827], ["Zr", 0.2236, 0.6973, 0.6174], ["O", 0.1061, 0.4947, 0.4835], ["O", 0.2598, 0.4555, 0.9538], ["O", 0.7565, 0.9644, 0.9568], ["O", 0.5351, 0.8068, 0.5469], ["O", 0.185, 0.0439, 0.69], ["O", 0.3687, 0.6906, 0.663], ["O", 0.7572, 0.1951, 0.6289], ["O", 0.6358, 0.4671, 0.6101], ["O", 0.5449, 0.2041, 0.5723], ["Er", 0.6599, 0.6348, 0.5704], ["O", 0.3381, 0.6571, 0.5671], ["Zr", 0.6019, 0.3414, 0.8509], ["Zr", 0.0378, 0.5248, 0.6994], ["O", 0.4694, 0.4835, 0.8788], ["O", 0.3083, 0.9729, 0.842]]}, "definitions": "The barrier for holes is the channel's valence edge less the insulator's, and that for electrons is the insulator's conduction edge less the channel's. By our own rule, the glass's valence edge passes over one filled level for every 20 anions, which in oxides usually puts it 0.2 to 0.7 eV under the highest, and with nitrogen can put it further. Its conduction edge passes over up to as many empty levels that are spread over fewer than ten atoms.", "run_times": ["r²SCAN and HSE06 on the channel's crystal in our DFT code (8 atoms): 26 s on 16 vCPUs (Intel Xeon).", "melt, quench and vibrations of the glass with PET-MAD, 6 runs (97 atoms): 1,962 to 2,021 s each on 4 vCPUs (AMD EPYC).", "r²SCAN relaxation of the glass in our DFT code, 6 runs (97 atoms): 93 to 653 s each on 16 vCPUs (AMD EPYC, Intel Xeon).", "levels of the glass in our DFT code, once with HSE06 and twice with dielectric-dependent PBE0, 6 runs (97 atoms): 244 to 417 s each on 16 vCPUs (AMD EPYC, Intel Xeon).", "melt and quench of the insulator on the channel with PET-MAD, 10 runs (218 atoms): 455 to 1,350 s each on 16 vCPUs (AMD EPYC, Intel Xeon).", "r²SCAN relaxation of the stack in our DFT code, 10 runs (218 atoms): 136 to 282 s each on 16 vCPUs (AMD EPYC, Intel Xeon)."]}